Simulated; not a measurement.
{"material": "amorphous Si₂N₂O", "defect": "La in place of Si", "method": "These results are calculated by density functional theory, in the hybrid HSE06 unless a key names another functional. The film is modelled by 6 periodic cells, with no surface, which were chosen from 32 for a low energy, a wide gap and few dangling bonds. First the learned potential PET-MAD-S 1.6 quenched 1 from the melt at about 60 K/ps, with springs to keep hot anions from pairing; learned NEP potentials quenched 5 from the melt at about 4 K/ps and a chosen density, with springs against gas molecules, and the learned PET-MAD-S 1.6 annealed those. r²SCAN then aged each by keeping whichever of over 100 local disturbances lowered it, and r²SCAN+rVV10 relaxed it to zero stress. Plain r²SCAN then relaxed its atoms once more. Each site is a random Si atom of a cell. The film only relaxes about the defect, and isn't melted or annealed with it, so an impurity that was there during growth may be bonded otherwise. Our plane-wave PAW DFT code relaxed each charge at fixed volume and spin, first in r²SCAN (500 eV) from distorted starts and from the neighbouring charges' structures, and then in HSE06 (450 eV) from the best of those, at the k-point (¼, ¼, ¼), with Γ too for the band edges. Spin–orbit coupling and zero-point motion are left out. Charged cells have Kumagai and Oba's correction, and vertical levels that of Gake et al., both in our own code, with the film's dielectric constants from perturbation theory in r²SCAN, at Γ in one to three of its cells.", "known_error": "In our tests, mostly on vacancies, H and main-group guests in oxides and nitrides, a site's thermodynamic level in HSE06 moved by 0.05 eV in VASP at the same structures (root mean square), by 0.2 in a cell four times as large, and by 0.2 with 60% more starts, which moved a mean of six sites by 0.1. Most hardly moved, and a few by 1 eV or more. Those starts moved HSE06's vertical levels by 0.4 eV, and formation energies in both HSE06 and r²SCAN by 0.2, apart from two sites in Si₃N₄. Where we compared them, HSE06's gaps of such cells lay from about 1.5 eV under measured ones (SiO₂ and AlN) to about 1 over (Nb₂O₅), so whether a level near an edge is in a real film's gap isn't settled.", "check_against_measurements": "We found no measured level of an identified defect in an amorphous nitride. In HSE06, eleven vertical levels in amorphous oxides were 0.9 eV from measured absorption, photoemission and detrapping energies (root mean square), which misses our bar of 0.6, though an absorption also has the attraction that these leave out. The error in a change was 1.2 eV, against 2.1 for predicting none. HSE06's thermodynamic levels in two silicate glasses failed against redox potentials in melts: under 80% of pairs were in order, and changes were worse than predicting none. A melt compensates each charge and these cells don't, and the errors follow the defect's charge, by about 1 eV for each unit.", "definitions": "A level is the Fermi level at which two relaxed charges are equal in energy, whatever barrier lies between them. A vertical level keeps the atoms of its first charge, and has no attraction between electron and hole. Each method's edges are its own highest filled and lowest empty levels of the same cell with nothing added. They can be tail states, and they and the film's own traps can lie on the miscoordinated atoms that a fast quench leaves. U is the level at which a charge gains an electron less that at which it loses one. It is given only at sites where every carrier is on or beside the defect, and the spin on the La changes in both steps with no bond between anions made or broken, so its mean needn't be the difference of the mean levels. A carrier counts as spread if under about half of it lies in a sphere of 15 atoms' volume. So small a cell can't hold a shallow, hydrogen-like state. A state with no unpaired electron is spin-restricted. Each method has its own state of each charge, which is the lowest that it found, except that one with a spread carrier has to be 0.7 eV lower to count, and one with a carrier trapped elsewhere 0.5 eV. Charges that weren't tried can be lower, as the film itself can trap further carriers. A bond is any contact within 0.45 Å of the covalent radii's sum that no third atom bridges at over 80°. Formation energies have the Fermi level at the method's own valence edge, and exchange atoms with double hcp La and Si. They leave out what the glass itself gained, where undoing the defect shows a gain. If the La held all the change, its formal valence would be the charge plus 4.", "charges_tried": ["0", "−1"], "sites": 6, "levels": [{"charges": "0/−1", "above_valence_edge_in_hse06_ev": {"mean": 0.86, "standard_deviation": 0.47, "sites": 6}, "below_conduction_edge_in_hse06_ev": {"mean": 3.83, "standard_deviation": 0.53, "sites": 6}, "above_valence_edge_by_site_in_hse06_ev": [0.88, 1.02, 0.63, 1.0, 0.1, 1.52], "above_valence_edge_where_all_carriers_are_on_or_beside_the_defect_in_hse06_ev": {"mean": 0.88, "standard_deviation": 0.59, "sites": 4}, "above_valence_edge_in_r2scan_ev": {"mean": 0.37, "standard_deviation": 0.36, "sites": 6}, "notes_on_hse06": ["At 4 of the 6 sites the spin changes on the atoms beside the La, and hardly on the La itself.", "At 2 of the 6 sites a carrier lies mainly on the film's atoms beyond the defect's first neighbours at charge 0, in a trap that the film has anyway or that the defect made."]}], "vertical_levels": [{"from_charge": "0", "to_charge": "−1", "above_valence_edge_in_hse06_ev": {"mean": 2.08, "standard_deviation": 0.91, "sites": 4}, "below_conduction_edge_in_hse06_ev": {"mean": 2.7, "standard_deviation": 1.0, "sites": 4}, "above_valence_edge_by_site_in_hse06_ev": [1.95, 2.08, null, null, 1.04, 3.25], "notes_on_hse06": ["At 2 of the 6 sites there is no value, as a carrier lay away from the defect, the orbital nearest the gap wasn't the defect's, the changed state wasn't found on it, or a calculation failed. The mean leaves such sites out."]}, {"from_charge": "−1", "to_charge": "0", "above_valence_edge_in_hse06_ev": {"mean": 0.21, "standard_deviation": 0.03, "sites": 2}, "below_conduction_edge_in_hse06_ev": {"mean": 4.67, "standard_deviation": 0.33, "sites": 2}, "above_valence_edge_by_site_in_hse06_ev": [0.23, 0.19, null, null, null, null], "notes_on_hse06": ["At 4 of the 6 sites there is no value, as a carrier lay away from the defect, the orbital nearest the gap wasn't the defect's, the changed state wasn't found on it, or a calculation failed. The mean leaves such sites out."]}], "states_in_hse06": [{"charge": "0", "sites_by_where_its_carriers_lie": {"on or beside the defect": 4, "some trapped elsewhere in the film": 2}, "sites_where_it_is_the_lowest_of_the_charges_tried_somewhere_in_the_gap": 6, "sites_by_unpaired_electrons": {"1": 6}, "sites_by_element_with_most_spin": {"N": 6}, "the_guests_spin_and_bonds_are_of": "the 4 of these sites with no carrier elsewhere", "spin_on_the_added_La_where_the_state_has_unpaired_electrons": {"mean": 0.0, "standard_deviation": 0.01, "sites": 4}, "bonds_of_the_added_La": {"N": {"mean_number": 5.8, "mean_length_angstrom": 2.56}, "O": {"mean_number": 1.2, "mean_length_angstrom": 2.57}}, "formation_energy_in_r2scan_ev": {"mean": 0.8, "standard_deviation": 1.21, "sites": 6}}, {"charge": "−1", "sites_where_it_is_the_lowest_of_the_charges_tried_somewhere_in_the_gap": 6, "sites_by_unpaired_electrons": {"0": 6}, "bonds_of_the_added_La": {"N": {"mean_number": 5.7, "mean_length_angstrom": 2.56}, "O": {"mean_number": 1.3, "mean_length_angstrom": 2.62}}, "formation_energy_in_r2scan_ev": {"mean": 1.18, "standard_deviation": 1.06, "sites": 6}}], "film": {"cells": 6, "atoms_in_a_cell": {"N": 44, "O": 22, "Si": 44}, "atoms_of_all_its_cells_by_number_of_bonds_in_r2scan": {"N": {"2": 3, "3": 257, "4": 4}, "O": {"2": 128, "3": 4}, "Si": {"4": 259, "5": 5}}, "density_in_r2scan_rvv10_g_per_cm3": 2.84, "static_dielectric_constant_in_r2scan": 6.31, "electronic_dielectric_constant_in_r2scan": 3.33, "gap_in_hse06_ev": 4.68, "gap_in_r2scan_ev": 3.73, "cells_found_to_trap_one_hole_stably_with_nothing_added_in_hse06": "6 of 6", "level_of_that_hole_above_valence_edge_in_hse06_ev": {"mean": 0.44, "standard_deviation": 0.3, "sites": 6}, "cells_found_to_trap_one_electron_stably_with_nothing_added_in_hse06": "6 of 6", "level_of_that_electron_above_valence_edge_in_hse06_ev": {"mean": 3.75, "standard_deviation": 0.5, "sites": 6}}, "run_times": ["a batch of r²SCAN relaxations in our DFT code, 49 runs (110 atoms): 11 to 712 s each on 16 vCPUs (AMD EPYC).", "a batch of r²SCAN single points in our DFT code, 6 runs (110 atoms): 8 to 13 s each on 16 vCPUs (AMD EPYC).", "a batch of HSE06 relaxations in our DFT code, 24 runs (110 atoms): 58 to 2,477 s each on 16 vCPUs (AMD EPYC, Intel Xeon).", "a batch of HSE06 single points in our DFT code, 10 runs (110 atoms): 23 to 304 s each on 16 vCPUs (AMD EPYC)."]}